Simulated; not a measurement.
{"formula": "FeRh3Ir", "space_group": "P2_1/m", "property": "Bader charges", "method": {"name": "r²SCAN, with Bader's analysis of the density", "program": "our DFT code", "known_error": "In our tests on over 100 crystals, our DFT code's and VASP's mean charges of an element differed by 0.01 e in the median, and by about 0.3 e at most, in perchlorates, where our DFT code's match a calculation with all the electrons."}, "notes": ["A Bader charge is not an oxidation state: in a salt it's usually smaller, and in an alloy it also counts how the atoms share the space.", "Our own script averages the atoms' charges, and gives any maximum of the density on a bond between two like atoms of a non-metal or metalloid to those atoms.", "Electrons between the atoms, as in an electride, count as an atom's unless the density has a maximum there.", "The values leave out spin–orbit coupling.", "The remaining notes are on the crystal's structure and ground state.", "r²SCAN puts the magnetic metals Cr, Fe and Co too low in energy beside many of their compounds, so one that has been made can seem unstable, most of all where that element is among its competing phases.", "r²SCAN can give a metal moments that are too large, or that the real one lacks, and can choose the wrong order."], "structure": {"cell": {"a": 5.967, "b": 3.809, "c": 5.983, "beta": 89.95}, "sites": [["Fe", "2e", 0.2485, 0.25, 0.2505], ["Rh", "2e", 0.0482, 0.25, 0.6483], ["Rh", "2e", 0.4533, 0.25, 0.8533], ["Rh", "2e", 0.6458, 0.25, 0.4466], ["Ir", "2e", 0.8535, 0.25, 0.0512]], "relaxed_in": "r²SCAN", "starting_structure": "a calculated one from the Alexandria database"}, "values": {"mean_charges_e": {"Fe": 0.77, "Rh": -0.15, "Ir": -0.32}, "mean_basin_volumes_Å3": {"Fe": 9.8, "Rh": 14.2, "Ir": 15.7}}, "ground_state": {"method": "r²SCAN", "program": "our DFT code", "energy_above_hull_meV_per_atom": 32, "magnetic_order": "antiferromagnetic"}, "run_times": {"this_property": ["Our DFT code, r²SCAN single point with Bader charges (20 atoms, 330 k-points, spin-polarised): 84 s on 16 vCPUs (AMD EPYC)."]}}